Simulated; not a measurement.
{"formula": "Sn2(SO4)3", "space_group": "P-1", "property": "point defect", "of": {"defect": "F on O's site", "site": ["O", "2i", 0.3208, 0.3906, 0.8582]}, "method": {"name": "r²SCAN+rVV10 supercell at one k-point, searched from several starting structures in PBEsol, corrected for its size, and set against HSE06's band edges", "program": "VASP 6.6.1, with our DFT code for the band edges and the permittivity, and pydefect 0.10.1 for the correction"}, "notes": ["The remaining notes are on the crystal's structure and ground state.", "The gap in r²SCAN+rVV10 is typically 20 to 30% too narrow, by our tests."], "caution": "Some of these results are doubtful; see the notes after them.", "structure": {"cell": {"a": 4.828, "b": 8.041, "c": 12.093, "alpha": 88.97, "beta": 86.57, "gamma": 73.51}, "sites": [["Sn", "1a", 0, 0, 0], ["Sn", "1b", 0, 0, 0.5], ["Sn", "2i", 0.2069, 0.4897, 0.2432], ["S", "2i", 0.1391, 0.8409, 0.7505], ["S", "2i", 0.3719, 0.289, 0.513], ["S", "2i", 0.3667, 0.2824, 0.9563], ["O", "2i", 0.0395, 0.6986, 0.7107], ["O", "2i", 0.0642, 0.0672, 0.157], ["O", "2i", 0.1186, 0.9751, 0.6612], ["O", "2i", 0.1901, 0.3638, 0.6081], ["O", "2i", 0.2048, 0.3621, 0.0552], ["O", "2i", 0.2842, 0.1395, 0.4661], ["O", "2i", 0.2966, 0.114, 0.9317], ["O", "2i", 0.3105, 0.7709, 0.0259], ["O", "2i", 0.3234, 0.7882, 0.4485], ["O", "2i", 0.3208, 0.3906, 0.8582], ["O", "2i", 0.3857, 0.4062, 0.4214], ["O", "2i", 0.4337, 0.7841, 0.7851]], "relaxed_in": "r²SCAN+rVV10", "starting_structure": "a calculated one from the Open Quantum Materials Database"}, "values": {"host_band_gap_eV": 4.62, "stable_charges": [1, -1], "transition_levels": [{"charges": "+1/-1", "above_valence_band_eV": 2.24, "below_conduction_band_eV": 2.38}], "formation_energy_with_fermi_level_at_valence_band_top_eV": {"+1": -1.01, "0": 2.13, "-1": 3.46}, "formation_energy_with_fermi_level_in_mid_gap_eV": 1.16, "growth_for_these_energies": {"favours_the_defect": "most", "chemical_potentials_from_elements_at_0_K_eV": {"F": -2.78, "O": -1.78}, "in_equilibrium_with": ["the phases into which the crystal would decompose, in its place", "elemental S", "solid SnO₂ from the Materials Project", "solid Sn(SO₄)₂ from the Materials Project", "solid Sn₂OF₅ from the Materials Project"]}}, "ground_state": {"method": "r²SCAN+rVV10", "program": "our DFT code", "energy_above_hull_meV_per_atom": 5, "magnetic_order": "none"}, "notes_on_the_results": {"notes": ["Charges from +1 to −1 were calculated, in a supercell of 102 atoms whose images lie 10.5 Å apart. There, at one mean-value k-point, away from Γ, VASP relaxed 13 defect structures with PBEsol, and then, with r²SCAN+rVV10, the best at each charge that the defect held. A relaxation stops, often at its first step in the second functional, once it is predicted to gain under 4 meV more in the first or 8 meV in the second, and that gain is counted. One that runs out of steps may have up to 50 meV left. The size correction (after Kumagai and Oba) uses a static permittivity of 7 to 23 by axis. Of three sites it is on the one that is lowest at a charge of +1, by 0.34 and 0.45 eV in PBEsol. Its other charges were started only there, and on another site its levels may differ. Of the twelve sites that O has, only three were calculated.", "Aligned by the mean electrostatic potential, HSE06's valence-band top lies 0.52 eV below r²SCAN+rVV10's, and its conduction-band bottom 0.38 eV above r²SCAN+rVV10's, whose gap is 3.72 eV with the supercell's settings. These values leave out spin–orbit coupling, which hardly changes the ground state's gap. Unless it is said below, a deep level stays put while those edges move, so its depth changes by that edge's shift.", "The level (+1/−1) takes more than one electron at once (negative U), and there the charge 0 lies 0.91 eV higher.", "At a charge of +1, it has 1 S at 1.57 Å, where O had 1 S at 1.45 Å. At a charge of −1, it has 2 Sn at 2.18 to 2.23 Å and 2 O at 2.55 Å, where O had 1 S at 1.45 Å (of which 1 S is now 2.75 Å away), and lies 1.3 Å off the site.", "These energies put the crystal 5 meV per atom above its competing phases of other formulas, which is within the functional's error, so it is taken as level with them, which narrows the chemical potentials' range or fixes them.", "F₂ and O₂ are taken as no richer than at 1000 K and 1 bar, and all else is at 0 K. With the Fermi level less than 1.01 eV above the valence-band top, or less than 1.15 eV below the conduction-band bottom, its energy is below zero, so it would form until it had pushed the Fermi level back.", "Only the nearest neighbours are listed, so longer bonds may be left out. HSE06 often makes so wide a gap too narrow, by a few tenths of an eV or, in the widest, by over 2 eV, so levels may lie further from one edge or both than is given, and one just inside the true gap may be missed. The edges' error also passes into the formation energies of charged states, and of those with a shallow or localised carrier."], "on_the_method": {"known_error": "Twenty donors' levels were 0.15 eV from measured ones on average, but the seven deeper than 0.1 eV were 0.4 off and the worst 1.4; formation energies were 0.5 eV off for Schottky and Frenkel pairs, nearly all in halides, and a like calculation of neutral oxygen vacancies was 0.8 eV off."}}, "run_times": {"this_property": ["Our DFT code, r²SCAN single point, 2 runs (34 atoms): 9 s (24 k-points) and 26 s (96 k-points) on 16 vCPUs (AMD EPYC).", "Our DFT code, r²SCAN single point with band energies, 4 runs (34 atoms): from 18 s (48 k-points, bands at 4 k-points) to 66 s (24 k-points, bands at 74 k-points) on 16 vCPUs (AMD EPYC), summing to 2.2 min.", "Our DFT code, HSE06 single point with band energies (34 atoms, 16 k-points, bands at 5 k-points): 4.7 min on 16 vCPUs (AMD EPYC).", "Our DFT code, r²SCAN DFPT Γ-point phonons, permittivity and Born charges with their ground state (34 atoms, 24 k-points, further k-points of its own for the field's response): 2.3 min on 16 vCPUs (AMD EPYC).", "pydefect, finite-size charge corrections, 12 runs: 2 to 4 s each on 4 vCPUs, summing to 38 s.", "Its runs, timed or not, include those on the perfect crystal, and any on an element, but not those behind its hull of competing phases."]}}